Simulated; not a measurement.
{"formula": "Bi2RhS4", "space_group": "C2/m", "property": "Bader charges", "method": {"name": "r²SCAN, with Bader's analysis of the density", "program": "our DFT code", "known_error": "In our tests on over 100 crystals, our DFT code's and VASP's mean charges of an element differed by 0.01 e in the median, and by about 0.3 e at most, in perchlorates, where our DFT code's match a calculation with all the electrons."}, "notes": ["A Bader charge is not an oxidation state: in a salt it's usually smaller, and in an alloy it also counts how the atoms share the space.", "Our own script averages the atoms' charges, and gives any maximum of the density on a bond between two like atoms of a non-metal or metalloid to those atoms.", "Electrons between the atoms, as in an electride, count as an atom's unless the density has a maximum there.", "The values leave out spin–orbit coupling.", "The remaining notes are on the crystal's structure and ground state.", "The magnetic orders were compared without spin–orbit coupling, which is strong on Rh, and can change which is lowest."], "caution": "The crystal's structure or ground state is in some doubt; see the notes after the results.", "values": {"mean_charges_e": {"Bi": 1.27, "Rh": 0.53, "S": -0.77}, "mean_basin_volumes_Å3": {"Bi": 23.4, "Rh": 15.2, "S": 24.0}}, "structure": {"cell": {"a": 12.089, "b": 3.898, "c": 14.626, "beta": 113.46}, "sites": [["Bi", "4i", 0.1619, 0, 0.366], ["Bi", "4i", 0.1995, 0, 0.8588], ["Rh", "2a", 0, 0, 0], ["Rh", "2d", 0, 0.5, 0.5], ["S", "4i", 0.14, 0, 0.5418], ["S", "4i", 0.1533, 0, 0.1615], ["S", "4i", 0.3883, 0, 0.0329], ["S", "4i", 0.4937, 0, 0.3345]], "relaxed_in": "r²SCAN", "starting_structure": "a calculated one from the Open Quantum Materials Database"}, "ground_state": {"method": "r²SCAN", "program": "our DFT code", "energy_above_hull_meV_per_atom": 105, "magnetic_order": "antiferromagnetic"}, "notes_on_the_results": {"notes": ["The remaining notes are on the crystal's structure and ground state.", "DFT often gives a metal weak moments that the real one lacks, so this one's may not be real.", "The ground state's bands, in r²SCAN, touch or overlap only slightly, and that functional can close a real gap.", "Spin–orbit coupling takes the ground state's density of states at the Fermi level from 0.18 to 0.33 per eV per atom.", "Spin–orbit coupling takes the ground state's largest spin moment from 0.46 to 0.32 μB."]}, "run_times": {"this_property": ["Our DFT code, r²SCAN single point with Bader charges (28 atoms, 300 k-points, spin-polarised): 2.3 min on 16 vCPUs (AMD EPYC)."]}}